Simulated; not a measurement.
{"material": "amorphous Be₀.₇B₀.₃O₀.₈₄N₀.₂₁ on GaN", "family": "amorphous insulators on GaN and silicon carbide", "design": {"channel": "GaN", "host": "Be", "guest": "B", "share": 0.3, "nitrogen": 0.2}, "what": "one periodic stack of amorphous Be₀.₇B₀.₃O₀.₈₄N₀.₂₁ and GaN(0001), with two interfaces", "formula": "Be54Ga120B23H18N137O72", "method": "Quenched from the melt with the learned potential PET-MAD, and partly relaxed in r²SCAN with the channel's inner planes held. The barriers use this stack's line-up, HSE06 edges for the channel, and dielectric-dependent PBE0 edges for the vibrating glass. The channel is two mirrored halves, whose backs are capped with hydrogen and face each other across a gap.", "check_against_measurements": {"summary": "Barriers for holes were compared with 18 photoemission values from three groups, mostly of simple oxides on GaN. A change of insulator within one group's values was 0.63 eV off, against 1.03 eV for predicting no change, but among the metal oxides alone it was hardly better than predicting no change. Barriers for electrons failed the same check (1.6 eV off, no better than no change), and oxynitrides, the interface's own dipole and the other properties are unchecked.", "properties": {"barrier for holes": {"bar": "missed, with an error in a change of 0.63 eV, where 0.5 was allowed and predicting no change gives 1.03", "least_change_taken_as_resolved": "0.65 eV"}}, "failed": {"barrier for electrons": "an error in a change of 1.63 eV, against a bar of 0.50 and 1.60 for predicting no change"}}, "known_limit": "Against 12 measured cases on GaN and SiC, ten of this method's conduction edges were within about 0.8 eV, as often high as low. MgO's was about 3 eV too low, and that of an oxide of Al and Ti 1.5 eV too high. So a change in the barrier for electrons between insulators was no better than predicting none.", "caveats": ["By our own rule, a cell is partly crystallised if its cations' strongest Bragg peak is over half a perfect crystal's. Glassy ones have 0.15 to 0.4 of it, and some lie between.", "The hybrid's gaps of these glasses can miss those of real films by about 2 eV either way. Silica's is 9.9 eV against a measured 8.9 (Afanas'ev and Stesmans, 2000), and MgO's barriers on GaN are 2.3 eV for holes and 0.1 for electrons, against a measured 1.2 and 2.8 (Supardan and colleagues, 2019)."], "quench_ps": 14.7, "partly_crystallised": false, "strongest_bragg_peak_of_the_cations": 0.168, "barriers_ev": {"electrons": 3.296, "holes": 1.026}, "r2scan_gap_at_one_k_point_ev": 1.252, "largest_force_left_ev_angstrom": 0.046, "structure_from_learned_potential": {"lattice_angstrom": [[9.567, 5.524, 0.0], [-9.567, 5.524, 0.0], [0.0, 0.0, 45.633]], "sites_fractional": [["Ga", 0.004, 0.4965, 0.6139], ["Ga", 0.1646, 0.8279, 0.615], ["Ga", 0.9969, 0.9949, 0.6132], ["Ga", 0.1668, 0.3331, 0.6114], ["Ga", 0.3334, 0.6732, 0.6129], ["Ga", 0.3327, 0.1641, 0.6133], ["Ga", 0.491, 0.4923, 0.6164], ["Ga", 0.6603, 0.825, 0.616], ["Ga", 0.5039, 0.0008, 0.6161], ["Ga", 0.6579, 0.3277, 0.6152], ["Ga", 0.824, 0.6568, 0.6157], ["Ga", 0.8351, 0.1642, 0.6141], ["N", 0.1643, 0.6646, 0.5992], ["N", 0.3338, 0.9962, 0.602], ["N", 0.164, 0.1626, 0.5995], ["N", 0.3315, 0.5037, 0.6008], ["N", 0.5027, 0.836, 0.6001], ["N", 0.4964, 0.3313, 0.5994], ["N", 0.66, 0.6604, 0.6013], ["N", 0.8281, 0.9927, 0.6015], ["N", 0.6694, 0.1665, 0.6012], ["N", 0.832, 0.4928, 0.602], ["N", 0.9952, 0.826, 0.6022], ["N", 0.9984, 0.3283, 0.5992], ["Ga", 0.1664, 0.6663, 0.5572], ["Ga", 0.3339, 0.9993, 0.5584], ["Ga", 0.1666, 0.166, 0.5571], ["Ga", 0.3343, 0.5012, 0.5577], ["Ga", 0.5011, 0.8344, 0.5578], ["Ga", 0.5, 0.3338, 0.5575], ["Ga", 0.6655, 0.6659, 0.5585], ["Ga", 0.832, 0.9987, 0.5581], ["Ga", 0.6669, 0.1668, 0.5582], ["Ga", 0.833, 0.4987, 0.5585], ["Ga", 0.9993, 0.8317, 0.5583], ["Ga", 0.9994, 0.3328, 0.557], ["N", 0.0, 0.5, 0.5439], ["N", 0.1667, 0.8333, 0.5439], ["N", 0.0, 0.0, 0.5439], ["N", 0.1667, 0.3333, 0.5439], ["N", 0.3333, 0.6667, 0.5439], ["N", 0.3333, 0.1667, 0.5439], ["N", 0.5, 0.5, 0.5439], ["N", 0.6667, 0.8333, 0.5439], ["N", 0.5, 0.0, 0.5439], ["N", 0.6667, 0.3333, 0.5439], ["N", 0.8333, 0.6667, 0.5439], ["N", 0.8333, 0.1667, 0.5439], ["Ga", 0.0, 0.5, 0.501], ["Ga", 0.1667, 0.8333, 0.501], ["Ga", 0.0, 0.0, 0.501], ["Ga", 0.1667, 0.3333, 0.501], ["Ga", 0.3333, 0.6667, 0.501], ["Ga", 0.3333, 0.1667, 0.501], ["Ga", 0.5, 0.5, 0.501], ["Ga", 0.6667, 0.8333, 0.501], ["Ga", 0.5, 0.0, 0.501], ["Ga", 0.6667, 0.3333, 0.501], ["Ga", 0.8333, 0.6667, 0.501], ["Ga", 0.8333, 0.1667, 0.501], ["N", 0.1667, 0.6667, 0.487], ["N", 0.3333, 1.0, 0.487], ["N", 0.1667, 0.1667, 0.487], ["N", 0.3333, 0.5, 0.487], ["N", 0.5, 0.8333, 0.487], ["N", 0.5, 0.3333, 0.487], ["N", 0.6667, 0.6667, 0.487], ["N", 0.8333, 1.0, 0.487], ["N", 0.6667, 0.1667, 0.487], ["N", 0.8333, 0.5, 0.487], ["N", 0.0, 0.8333, 0.487], ["N", 1.0, 0.3333, 0.487], ["Ga", 0.1667, 0.6667, 0.4441], ["Ga", 0.3333, 1.0, 0.4441], ["Ga", 0.1667, 0.1667, 0.4441], ["Ga", 0.3333, 0.5, 0.4441], ["Ga", 0.5, 0.8333, 0.4441], ["Ga", 0.5, 0.3333, 0.4441], ["Ga", 0.6667, 0.6667, 0.4441], ["Ga", 0.8333, 1.0, 0.4441], ["Ga", 0.6667, 0.1667, 0.4441], ["Ga", 0.8333, 0.5, 0.4441], ["Ga", 0.0, 0.8333, 0.4441], ["Ga", 1.0, 0.3333, 0.4441], ["N", 0.0, 0.5, 0.4301], ["N", 0.1667, 0.8333, 0.4301], ["N", 0.0, 0.0, 0.4301], ["N", 0.1667, 0.3333, 0.4301], ["N", 0.3333, 0.6667, 0.4301], ["N", 0.3333, 0.1667, 0.4301], ["N", 0.5, 0.5, 0.4301], ["N", 0.6667, 0.8333, 0.4301], ["N", 0.5, 0.0, 0.4301], ["N", 0.6667, 0.3333, 0.4301], ["N", 0.8333, 0.6667, 0.4301], ["N", 0.8333, 0.1667, 0.4301], ["Ga", 0.0, 0.5, 0.3872], ["Ga", 0.1667, 0.8333, 0.3872], ["Ga", 0.0, 0.0, 0.3872], ["Ga", 0.1667, 0.3333, 0.3872], ["Ga", 0.3333, 0.6667, 0.3872], ["Ga", 0.3333, 0.1667, 0.3872], ["Ga", 0.5, 0.5, 0.3872], ["Ga", 0.6667, 0.8333, 0.3872], ["Ga", 0.5, 0.0, 0.3872], ["Ga", 0.6667, 0.3333, 0.3872], ["Ga", 0.8333, 0.6667, 0.3872], ["Ga", 0.8333, 0.1667, 0.3872], ["N", 0.1667, 0.6667, 0.3732], ["N", 0.3333, 1.0, 0.3732], ["N", 0.1667, 0.1667, 0.3732], ["N", 0.3333, 0.5, 0.3732], ["N", 0.5, 0.8333, 0.3732], ["N", 0.5, 0.3333, 0.3732], ["N", 0.6667, 0.6667, 0.3732], ["N", 0.8333, 1.0, 0.3732], ["N", 0.6667, 0.1667, 0.3732], ["N", 0.8333, 0.5, 0.3732], ["N", 0.0, 0.8333, 0.3732], ["N", 1.0, 0.3333, 0.3732], ["H", 0.3333, 1.0, 0.3508], ["H", 0.1667, 0.1667, 0.3508], ["H", 0.3333, 0.5, 0.3508], ["H", 0.5, 0.8333, 0.3508], ["H", 0.6667, 0.6667, 0.3508], ["H", 0.6667, 0.1667, 0.3508], ["H", 0.8333, 0.5, 0.3508], ["H", 0.0, 0.8333, 0.3508], ["H", 1.0, 0.3333, 0.3508], ["Ga", 0.996, 0.4949, 0.0021], ["Ga", 0.1644, 0.8285, 0.0041], ["Ga", 0.0046, 0.0007, 0.0021], ["Ga", 0.1647, 0.3385, 0.9977], ["Ga", 0.3423, 0.6722, 0.0026], ["Ga", 0.3288, 0.1663, 0.003], ["Ga", 0.5158, 0.5133, 0.9948], ["Ga", 0.6712, 0.8396, 0.9995], ["Ga", 0.4949, 0.9944, 0.9976], ["Ga", 0.6654, 0.3307, 0.0054], ["Ga", 0.8326, 0.6683, 0.0013], ["Ga", 0.8285, 0.1569, 0.9963], ["N", 0.1659, 0.663, 0.0145], ["N", 0.329, 0.9991, 0.0145], ["N", 0.1673, 0.1746, 0.0145], ["N", 0.3395, 0.4995, 0.0116], ["N", 0.505, 0.8398, 0.016], ["N", 0.5, 0.337, 0.0118], ["N", 0.6691, 0.6714, 0.0148], ["N", 0.8398, 0.0025, 0.0143], ["N", 0.6633, 0.1627, 0.0126], ["N", 0.8308, 0.4984, 0.0147], ["N", 0.0005, 0.83, 0.0155], ["N", 0.9935, 0.3265, 0.0131], ["Ga", 0.1671, 0.666, 0.0578], ["Ga", 0.334, 0.9998, 0.0575], ["Ga", 0.1659, 0.1683, 0.0572], ["Ga", 0.3346, 0.499, 0.0556], ["Ga", 0.5016, 0.8347, 0.0574], ["Ga", 0.4995, 0.3355, 0.057], ["Ga", 0.666, 0.6675, 0.0568], ["Ga", 0.8333, 0.0001, 0.0567], ["Ga", 0.6666, 0.1641, 0.0566], ["Ga", 0.834, 0.501, 0.0579], ["Ga", 0.9995, 0.8329, 0.058], ["Ga", 0.9988, 0.3306, 0.0562], ["N", 0.0, 0.5, 0.0709], ["N", 0.1667, 0.8333, 0.0709], ["N", 0.0, 0.0, 0.0709], ["N", 0.1667, 0.3333, 0.0709], ["N", 0.3333, 0.6667, 0.0709], ["N", 0.3333, 0.1667, 0.0709], ["N", 0.5, 0.5, 0.0709], ["N", 0.6667, 0.8333, 0.0709], ["N", 0.5, 0.0, 0.0709], ["N", 0.6667, 0.3333, 0.0709], ["N", 0.8333, 0.6667, 0.0709], ["N", 0.8333, 0.1667, 0.0709], ["Ga", 0.0, 0.5, 0.1138], ["Ga", 0.1667, 0.8333, 0.1138], ["Ga", 0.0, 0.0, 0.1138], ["Ga", 0.1667, 0.3333, 0.1138], ["Ga", 0.3333, 0.6667, 0.1138], ["Ga", 0.3333, 0.1667, 0.1138], ["Ga", 0.5, 0.5, 0.1138], ["Ga", 0.6667, 0.8333, 0.1138], ["Ga", 0.5, 0.0, 0.1138], ["Ga", 0.6667, 0.3333, 0.1138], ["Ga", 0.8333, 0.6667, 0.1138], ["Ga", 0.8333, 0.1667, 0.1138], ["N", 0.1667, 0.6667, 0.1279], ["N", 0.3333, 1.0, 0.1279], ["N", 0.1667, 0.1667, 0.1279], ["N", 0.3333, 0.5, 0.1279], ["N", 0.5, 0.8333, 0.1279], ["N", 0.5, 0.3333, 0.1279], ["N", 0.6667, 0.6667, 0.1279], ["N", 0.8333, 1.0, 0.1279], ["N", 0.6667, 0.1667, 0.1279], ["N", 0.8333, 0.5, 0.1279], ["N", 0.0, 0.8333, 0.1279], ["N", 1.0, 0.3333, 0.1279], ["Ga", 0.1667, 0.6667, 0.1707], ["Ga", 0.3333, 1.0, 0.1707], ["Ga", 0.1667, 0.1667, 0.1707], ["Ga", 0.3333, 0.5, 0.1707], ["Ga", 0.5, 0.8333, 0.1707], ["Ga", 0.5, 0.3333, 0.1707], ["Ga", 0.6667, 0.6667, 0.1707], ["Ga", 0.8333, 1.0, 0.1707], ["Ga", 0.6667, 0.1667, 0.1707], ["Ga", 0.8333, 0.5, 0.1707], ["Ga", 0.0, 0.8333, 0.1707], ["Ga", 1.0, 0.3333, 0.1707], ["N", 0.0, 0.5, 0.1848], ["N", 0.1667, 0.8333, 0.1848], ["N", 0.0, 0.0, 0.1848], ["N", 0.1667, 0.3333, 0.1848], ["N", 0.3333, 0.6667, 0.1848], ["N", 0.3333, 0.1667, 0.1848], ["N", 0.5, 0.5, 0.1848], ["N", 0.6667, 0.8333, 0.1848], ["N", 0.5, 0.0, 0.1848], ["N", 0.6667, 0.3333, 0.1848], ["N", 0.8333, 0.6667, 0.1848], ["N", 0.8333, 0.1667, 0.1848], ["Ga", 0.0, 0.5, 0.2277], ["Ga", 0.1667, 0.8333, 0.2277], ["Ga", 0.0, 0.0, 0.2277], ["Ga", 0.1667, 0.3333, 0.2277], ["Ga", 0.3333, 0.6667, 0.2277], ["Ga", 0.3333, 0.1667, 0.2277], ["Ga", 0.5, 0.5, 0.2277], ["Ga", 0.6667, 0.8333, 0.2277], ["Ga", 0.5, 0.0, 0.2277], ["Ga", 0.6667, 0.3333, 0.2277], ["Ga", 0.8333, 0.6667, 0.2277], ["Ga", 0.8333, 0.1667, 0.2277], ["N", 0.1667, 0.6667, 0.2417], ["N", 0.3333, 1.0, 0.2417], ["N", 0.1667, 0.1667, 0.2417], ["N", 0.3333, 0.5, 0.2417], ["N", 0.5, 0.8333, 0.2417], ["N", 0.5, 0.3333, 0.2417], ["N", 0.6667, 0.6667, 0.2417], ["N", 0.8333, 1.0, 0.2417], ["N", 0.6667, 0.1667, 0.2417], ["N", 0.8333, 0.5, 0.2417], ["N", 0.0, 0.8333, 0.2417], ["N", 1.0, 0.3333, 0.2417], ["H", 0.3333, 1.0, 0.264], ["H", 0.1667, 0.1667, 0.264], ["H", 0.3333, 0.5, 0.264], ["H", 0.5, 0.8333, 0.264], ["H", 0.6667, 0.6667, 0.264], ["H", 0.6667, 0.1667, 0.264], ["H", 0.8333, 0.5, 0.264], ["H", 0.0, 0.8333, 0.264], ["H", 1.0, 0.3333, 0.264], ["O", 0.9795, 0.5595, 0.7486], ["Be", 0.6388, 0.3918, 0.7653], ["O", 0.9977, 0.9484, 0.7359], ["Be", 0.0525, 0.4714, 0.7644], ["Be", 0.2253, 0.5829, 0.8448], ["B", 0.7059, 0.9815, 0.9447], ["O", 0.3526, 0.7441, 0.6522], ["Be", 0.0602, 0.4005, 0.9356], ["B", 0.9647, 0.8174, 0.7428], ["Be", 0.9019, 0.0518, 0.6677], ["O", 0.4297, 0.1494, 0.8095], ["O", 0.0536, 0.9817, 0.9646], ["N", 0.5818, 0.5663, 0.9546], ["O", 0.5859, 0.6755, 0.8052], ["Be", 0.4611, 0.2985, 0.6655], ["B", 0.0734, 0.5998, 0.9451], ["Be", 0.8581, 0.3635, 0.699], ["O", 0.6472, 0.7058, 0.861], ["O", 0.9955, 0.6736, 0.8508], ["O", 0.9414, 0.335, 0.7779], ["Be", 0.6309, 0.8353, 0.8554], ["B", 0.1346, 0.139, 0.8062], ["Be", 0.7771, 0.283, 0.8558], ["Be", 0.6169, 0.564, 0.6703], ["B", 0.8932, 0.7804, 0.9006], ["Be", 0.6491, 0.4503, 0.8116], ["B", 0.5256, 0.8346, 0.7337], ["Be", 0.826, 0.3051, 0.7997], ["B", 0.4185, 0.9558, 0.758], ["O", 0.2712, 0.5743, 0.8774], ["Be", 0.6248, 0.6419, 0.8921], ["B", 0.3657, 0.1395, 0.75], ["O", 0.1576, 0.7866, 0.6546], ["Be", 0.1876, 0.9439, 0.7789], ["O", 0.5925, 0.4768, 0.7816], ["B", 0.2488, 0.4467, 0.8664], ["O", 0.1841, 0.4657, 0.7508], ["B", 0.4013, 0.2512, 0.941], ["N", 0.668, 0.8536, 0.9593], ["O", 0.0422, 0.1912, 0.8062], ["O", 0.296, 0.1444, 0.961], ["O", 0.8144, 0.4347, 0.8543], ["N", 0.1742, 0.9553, 0.9234], ["Be", 0.3116, 0.4029, 0.6721], ["N", 0.4657, 0.4589, 0.6572], ["O", 0.6307, 0.6373, 0.7006], ["Be", 0.163, 0.1619, 0.6559], ["O", 0.6543, 0.9655, 0.9155], ["Be", 0.6005, 0.024, 0.8895], ["Be", 0.6161, 0.1647, 0.6693], ["O", 0.4102, 0.9924, 0.8457], ["B", 0.0877, 0.8047, 0.9261], ["Be", 0.3404, 0.7445, 0.7121], ["O", 0.5894, 0.2744, 0.6534], ["N", 0.6322, 0.8719, 0.7554], ["Be", 0.4585, 0.3988, 0.8664], ["O", 0.1059, 0.1627, 0.9115], ["Be", 0.5544, 0.1766, 0.7862], ["N", 0.5462, 0.0311, 0.7742], ["Be", 0.563, 0.7229, 0.7748], ["Be", 0.1951, 0.2832, 0.9343], ["Be", 0.3623, 0.8338, 0.8565], ["O", 0.2591, 0.3621, 0.7048], ["Be", 0.9486, 0.1943, 0.7768], ["B", 0.1731, 0.0234, 0.9503], ["N", 0.9995, 0.3501, 0.7004], ["O", 0.0547, 0.4786, 0.6517], ["Be", 0.4047, 0.2503, 0.8317], ["Be", 0.5745, 0.3119, 0.7212], ["O", 0.4606, 0.29, 0.7007], ["O", 0.5177, 0.8602, 0.871], ["O", 0.2434, 0.9064, 0.8078], ["B", 0.6519, 0.9906, 0.7724], ["O", 0.245, 0.216, 0.8241], ["N", 0.4472, 0.965, 0.9582], ["Be", 0.4961, 0.1212, 0.8696], ["O", 0.302, 0.7231, 0.8302], ["O", 0.3208, 0.4403, 0.7904], ["N", 0.503, 0.8009, 0.7034], ["O", 0.852, 0.2414, 0.8303], ["O", 0.6582, 0.1616, 0.8709], ["Be", 0.7012, 0.6021, 0.724], ["B", 0.2353, 0.7361, 0.6657], ["O", 0.5451, 0.0128, 0.6567], ["Be", 0.7877, 0.0777, 0.8223], ["Be", 0.6769, 0.6668, 0.8307], ["O", 0.9862, 0.162, 0.8674], ["O", 0.3713, 0.7949, 0.9189], ["B", 0.0312, 0.214, 0.8955], ["O", 0.3923, 0.8335, 0.7427], ["B", 0.3125, 0.5083, 0.7654], ["Be", 0.4897, 0.505, 0.8003], ["N", 0.9018, 0.5253, 0.6926], ["O", 0.5162, 0.6667, 0.9126], ["O", 0.8393, 0.6652, 0.9616], ["O", 0.1359, 0.3407, 0.9572], ["Be", 0.0105, 0.2679, 0.8398], ["O", 0.634, 0.8195, 0.6568], ["Be", 0.4821, 0.4957, 0.9241], ["O", 0.2036, 0.6721, 0.6939], ["O", 0.7676, 0.9635, 0.8436], ["Be", 0.8485, 0.1818, 0.6924], ["O", 0.6947, 0.3272, 0.7938], ["O", 0.8831, 0.1774, 0.6547], ["O", 0.1214, 0.0433, 0.7858], ["O", 0.8566, 0.0455, 0.6997], ["O", 0.356, 0.3456, 0.9347], ["B", 0.0697, 0.7282, 0.8769], ["O", 0.8597, 0.6996, 0.7314], ["O", 0.0118, 0.3128, 0.907], ["N", 0.2164, 0.782, 0.8802], ["N", 0.5161, 0.2479, 0.9313], ["O", 0.3061, 0.1728, 0.6536], ["B", 0.3617, 0.0142, 0.8207], ["N", 0.7745, 0.6097, 0.6557], ["O", 0.783, 0.1137, 0.9572], ["O", 0.7243, 0.2203, 0.6954], ["O", 0.4334, 0.6161, 0.7561], ["Be", 0.5376, 0.3205, 0.8989], ["O", 0.1077, 0.738, 0.9508], ["Be", 0.5689, 0.7063, 0.9452], ["Be", 0.2191, 0.3513, 0.8159], ["Be", 0.2147, 0.7531, 0.8103], ["O", 0.7719, 0.5911, 0.8271], ["O", 0.9895, 0.4849, 0.9617], ["O", 0.7786, 0.0705, 0.7879], ["B", 0.0482, 0.67, 0.7668], ["Be", 0.6042, 0.7523, 0.6887], ["O", 0.2765, 0.1908, 0.743], ["Be", 0.2405, 0.6629, 0.9001], ["B", 0.8433, 0.5696, 0.6728], ["Be", 0.0319, 0.3325, 0.6643], ["Be", 0.1259, 0.3571, 0.7218], ["O", 0.0171, 0.1688, 0.7476], ["N", 0.3157, 0.9987, 0.7548], ["Be", 0.0549, 0.5215, 0.6856], ["Be", 0.5142, 0.8064, 0.9041], ["N", 0.9323, 0.9087, 0.8874], ["O", 0.7, 0.4551, 0.7321], ["O", 0.4577, 0.0331, 0.9002], ["Be", 0.8701, 0.5565, 0.7265], ["Be", 0.1124, 0.0987, 0.7532], ["Be", 0.9252, 0.0394, 0.7275], ["Be", 0.5163, 0.8626, 0.6676], ["O", 0.7603, 0.6949, 0.9154], ["Be", 0.0776, 0.011, 0.9033], ["O", 0.5017, 0.4183, 0.8305], ["Be", 0.3352, 0.2895, 0.7159], ["Be", 0.4881, 0.0881, 0.933], ["O", 0.1294, 0.5635, 0.9231], ["O", 0.5121, 0.2366, 0.7522], ["O", 0.047, 0.7963, 0.7643], ["O", 0.0158, 0.0293, 0.6541], ["Be", 0.8871, 0.9952, 0.8666], ["B", 0.7291, 0.6391, 0.9451], ["Be", 0.3125, 0.9009, 0.9038], ["N", 0.161, 0.4161, 0.84], ["N", 0.9898, 0.7241, 0.9031], ["B", 0.8599, 0.5654, 0.8453], ["O", 0.4583, 0.2435, 0.8682], ["O", 0.166, 0.3119, 0.6535], ["O", 0.1221, 0.6473, 0.787], ["B", 0.3953, 0.8241, 0.9492], ["O", 0.3155, 0.3825, 0.8752], ["O", 0.3615, 0.702, 0.9636], ["O", 0.5584, 0.4717, 0.8949]]}, "structure_after_r2scan": {"lattice_angstrom": [[9.567, 5.524, 0.0], [-9.567, 5.524, 0.0], [0.0, 0.0, 45.633]], "sites_fractional": [["Ga", 0.006, 0.4985, 0.6139], ["Ga", 0.1667, 0.8295, 0.6152], ["Ga", 0.9997, 0.9974, 0.6136], ["Ga", 0.1691, 0.3352, 0.6116], ["Ga", 0.3352, 0.675, 0.6131], ["Ga", 0.3351, 0.1662, 0.6137], ["Ga", 0.4941, 0.4948, 0.6165], ["Ga", 0.6622, 0.8269, 0.6162], ["Ga", 0.506, 0.0022, 0.6163], ["Ga", 0.6596, 0.3294, 0.6155], ["Ga", 0.8264, 0.6593, 0.6159], ["Ga", 0.8378, 0.1665, 0.6144], ["N", 0.1665, 0.6666, 0.5992], ["N", 0.3357, 0.998, 0.6021], ["N", 0.1665, 0.1649, 0.5995], ["N", 0.3336, 0.5055, 0.6008], ["N", 0.5045, 0.8375, 0.6001], ["N", 0.4984, 0.3327, 0.5995], ["N", 0.6627, 0.6628, 0.6012], ["N", 0.8305, 0.9948, 0.6017], ["N", 0.6714, 0.1681, 0.6014], ["N", 0.8337, 0.4947, 0.6021], ["N", 0.9978, 0.8285, 0.6022], ["N", 0.0009, 0.3303, 0.5992], ["Ga", 0.1667, 0.6666, 0.5573], ["Ga", 0.3342, 0.9996, 0.5586], ["Ga", 0.1669, 0.1664, 0.5573], ["Ga", 0.3345, 0.5015, 0.5579], ["Ga", 0.5014, 0.8346, 0.5579], ["Ga", 0.5002, 0.3339, 0.5577], ["Ga", 0.6658, 0.6662, 0.5586], ["Ga", 0.8321, 0.9988, 0.5584], ["Ga", 0.6672, 0.1671, 0.5584], ["Ga", 0.8331, 0.4989, 0.5587], ["Ga", 0.9995, 0.832, 0.5585], ["Ga", 0.9997, 0.333, 0.5572], ["N", 0.0, 0.5, 0.5439], ["N", 0.1667, 0.8333, 0.5439], ["N", 0.0, 0.0, 0.5439], ["N", 0.1667, 0.3333, 0.5439], ["N", 0.3333, 0.6667, 0.5439], ["N", 0.3333, 0.1667, 0.5439], ["N", 0.5, 0.5, 0.5439], ["N", 0.6667, 0.8333, 0.5439], ["N", 0.5, 0.0, 0.5439], ["N", 0.6667, 0.3333, 0.5439], ["N", 0.8333, 0.6667, 0.5439], ["N", 0.8333, 0.1667, 0.5439], ["Ga", 0.0, 0.5, 0.501], ["Ga", 0.1667, 0.8333, 0.501], ["Ga", 0.0, 0.0, 0.501], ["Ga", 0.1667, 0.3333, 0.501], ["Ga", 0.3333, 0.6667, 0.501], ["Ga", 0.3333, 0.1667, 0.501], ["Ga", 0.5, 0.5, 0.501], ["Ga", 0.6667, 0.8333, 0.501], ["Ga", 0.5, 0.0, 0.501], ["Ga", 0.6667, 0.3333, 0.501], ["Ga", 0.8333, 0.6667, 0.501], ["Ga", 0.8333, 0.1667, 0.501], ["N", 0.1667, 0.6667, 0.487], ["N", 0.3333, 1.0, 0.487], ["N", 0.1667, 0.1667, 0.487], ["N", 0.3333, 0.5, 0.487], ["N", 0.5, 0.8333, 0.487], ["N", 0.5, 0.3333, 0.487], ["N", 0.6667, 0.6667, 0.487], ["N", 0.8333, 1.0, 0.487], ["N", 0.6667, 0.1667, 0.487], ["N", 0.8333, 0.5, 0.487], ["N", 0.0, 0.8333, 0.487], ["N", 1.0, 0.3333, 0.487], ["Ga", 0.1667, 0.6667, 0.4441], ["Ga", 0.3333, 1.0, 0.4441], ["Ga", 0.1667, 0.1667, 0.4441], ["Ga", 0.3333, 0.5, 0.4441], ["Ga", 0.5, 0.8333, 0.4441], ["Ga", 0.5, 0.3333, 0.4441], ["Ga", 0.6667, 0.6667, 0.4441], ["Ga", 0.8333, 1.0, 0.4441], ["Ga", 0.6667, 0.1667, 0.4441], ["Ga", 0.8333, 0.5, 0.4441], ["Ga", 0.0, 0.8333, 0.4441], ["Ga", 1.0, 0.3333, 0.4441], ["N", 0.0, 0.5, 0.4301], ["N", 0.1667, 0.8333, 0.4301], ["N", 0.0, 0.0, 0.4301], ["N", 0.1667, 0.3333, 0.4301], ["N", 0.3333, 0.6667, 0.4301], ["N", 0.3333, 0.1667, 0.4301], ["N", 0.5, 0.5, 0.4301], ["N", 0.6667, 0.8333, 0.4301], ["N", 0.5, 0.0, 0.4301], ["N", 0.6667, 0.3333, 0.4301], ["N", 0.8333, 0.6667, 0.4301], ["N", 0.8333, 0.1667, 0.4301], ["Ga", 0.0, 0.5, 0.3872], ["Ga", 0.1667, 0.8333, 0.3872], ["Ga", 0.0, 0.0, 0.3872], ["Ga", 0.1667, 0.3333, 0.3872], ["Ga", 0.3333, 0.6667, 0.3872], ["Ga", 0.3333, 0.1667, 0.3872], ["Ga", 0.5, 0.5, 0.3872], ["Ga", 0.6667, 0.8333, 0.3872], ["Ga", 0.5, 0.0, 0.3872], ["Ga", 0.6667, 0.3333, 0.3872], ["Ga", 0.8333, 0.6667, 0.3872], ["Ga", 0.8333, 0.1667, 0.3872], ["N", 0.1667, 0.6667, 0.3732], ["N", 0.3333, 1.0, 0.3732], ["N", 0.1667, 0.1667, 0.3732], ["N", 0.3333, 0.5, 0.3732], ["N", 0.5, 0.8333, 0.3732], ["N", 0.5, 0.3333, 0.3732], ["N", 0.6667, 0.6667, 0.3732], ["N", 0.8333, 1.0, 0.3732], ["N", 0.6667, 0.1667, 0.3732], ["N", 0.8333, 0.5, 0.3732], ["N", 0.0, 0.8333, 0.3732], ["N", 1.0, 0.3333, 0.3732], ["H", 0.3333, 1.0, 0.3508], ["H", 0.1667, 0.1667, 0.3508], ["H", 0.3333, 0.5, 0.3508], ["H", 0.5, 0.8333, 0.3508], ["H", 0.6667, 0.6667, 0.3508], ["H", 0.6667, 0.1667, 0.3508], ["H", 0.8333, 0.5, 0.3508], ["H", 0.0, 0.8333, 0.3508], ["H", 1.0, 0.3333, 0.3508], ["Ga", 0.995, 0.4954, 0.0021], ["Ga", 0.163, 0.8285, 0.0015], ["Ga", 0.0042, 0.0016, 0.002], ["Ga", 0.1642, 0.3397, 0.9978], ["Ga", 0.3442, 0.6737, 0.0019], ["Ga", 0.3288, 0.1674, 0.0031], ["Ga", 0.5153, 0.5155, 0.9949], ["Ga", 0.6723, 0.8422, 0.9991], ["Ga", 0.4943, 0.9957, 0.9981], ["Ga", 0.6654, 0.3323, 0.0045], ["Ga", 0.8313, 0.6698, 0.0013], ["Ga", 0.8283, 0.1584, 0.9961], ["N", 0.1674, 0.6645, 0.0136], ["N", 0.327, 0.999, 0.0144], ["N", 0.1673, 0.1759, 0.0146], ["N", 0.3388, 0.5009, 0.0118], ["N", 0.5049, 0.8408, 0.0162], ["N", 0.5, 0.338, 0.0121], ["N", 0.6688, 0.6733, 0.0151], ["N", 0.8405, 0.0049, 0.0144], ["N", 0.6638, 0.1647, 0.0127], ["N", 0.8304, 0.5, 0.0147], ["N", 0.0007, 0.8308, 0.0152], ["N", 0.9933, 0.3279, 0.0132], ["Ga", 0.1676, 0.6668, 0.057], ["Ga", 0.3331, 0.9992, 0.0571], ["Ga", 0.1658, 0.1685, 0.0571], ["Ga", 0.3346, 0.4994, 0.0554], ["Ga", 0.5016, 0.8348, 0.0573], ["Ga", 0.4997, 0.3356, 0.0567], ["Ga", 0.6661, 0.6679, 0.0567], ["Ga", 0.8334, 0.0003, 0.0566], ["Ga", 0.6666, 0.1645, 0.0564], ["Ga", 0.8335, 0.501, 0.0577], ["Ga", 0.9999, 0.833, 0.0575], ["Ga", 0.9986, 0.3306, 0.0561], ["N", 0.0, 0.5, 0.0709], ["N", 0.1667, 0.8333, 0.0709], ["N", 0.0, 0.0, 0.0709], ["N", 0.1667, 0.3333, 0.0709], ["N", 0.3333, 0.6667, 0.0709], ["N", 0.3333, 0.1667, 0.0709], ["N", 0.5, 0.5, 0.0709], ["N", 0.6667, 0.8333, 0.0709], ["N", 0.5, 0.0, 0.0709], ["N", 0.6667, 0.3333, 0.0709], ["N", 0.8333, 0.6667, 0.0709], ["N", 0.8333, 0.1667, 0.0709], ["Ga", 0.0, 0.5, 0.1138], ["Ga", 0.1667, 0.8333, 0.1138], ["Ga", 0.0, 0.0, 0.1138], ["Ga", 0.1667, 0.3333, 0.1138], ["Ga", 0.3333, 0.6667, 0.1138], ["Ga", 0.3333, 0.1667, 0.1138], ["Ga", 0.5, 0.5, 0.1138], ["Ga", 0.6667, 0.8333, 0.1138], ["Ga", 0.5, 0.0, 0.1138], ["Ga", 0.6667, 0.3333, 0.1138], ["Ga", 0.8333, 0.6667, 0.1138], ["Ga", 0.8333, 0.1667, 0.1138], ["N", 0.1667, 0.6667, 0.1279], ["N", 0.3333, 1.0, 0.1279], ["N", 0.1667, 0.1667, 0.1279], ["N", 0.3333, 0.5, 0.1279], ["N", 0.5, 0.8333, 0.1279], ["N", 0.5, 0.3333, 0.1279], ["N", 0.6667, 0.6667, 0.1279], ["N", 0.8333, 1.0, 0.1279], ["N", 0.6667, 0.1667, 0.1279], ["N", 0.8333, 0.5, 0.1279], ["N", 0.0, 0.8333, 0.1279], ["N", 1.0, 0.3333, 0.1279], ["Ga", 0.1667, 0.6667, 0.1707], ["Ga", 0.3333, 1.0, 0.1707], ["Ga", 0.1667, 0.1667, 0.1707], ["Ga", 0.3333, 0.5, 0.1707], ["Ga", 0.5, 0.8333, 0.1707], ["Ga", 0.5, 0.3333, 0.1707], ["Ga", 0.6667, 0.6667, 0.1707], ["Ga", 0.8333, 1.0, 0.1707], ["Ga", 0.6667, 0.1667, 0.1707], ["Ga", 0.8333, 0.5, 0.1707], ["Ga", 0.0, 0.8333, 0.1707], ["Ga", 1.0, 0.3333, 0.1707], ["N", 0.0, 0.5, 0.1848], ["N", 0.1667, 0.8333, 0.1848], ["N", 0.0, 0.0, 0.1848], ["N", 0.1667, 0.3333, 0.1848], ["N", 0.3333, 0.6667, 0.1848], ["N", 0.3333, 0.1667, 0.1848], ["N", 0.5, 0.5, 0.1848], ["N", 0.6667, 0.8333, 0.1848], ["N", 0.5, 0.0, 0.1848], ["N", 0.6667, 0.3333, 0.1848], ["N", 0.8333, 0.6667, 0.1848], ["N", 0.8333, 0.1667, 0.1848], ["Ga", 0.0, 0.5, 0.2277], ["Ga", 0.1667, 0.8333, 0.2277], ["Ga", 0.0, 0.0, 0.2277], ["Ga", 0.1667, 0.3333, 0.2277], ["Ga", 0.3333, 0.6667, 0.2277], ["Ga", 0.3333, 0.1667, 0.2277], ["Ga", 0.5, 0.5, 0.2277], ["Ga", 0.6667, 0.8333, 0.2277], ["Ga", 0.5, 0.0, 0.2277], ["Ga", 0.6667, 0.3333, 0.2277], ["Ga", 0.8333, 0.6667, 0.2277], ["Ga", 0.8333, 0.1667, 0.2277], ["N", 0.1667, 0.6667, 0.2417], ["N", 0.3333, 1.0, 0.2417], ["N", 0.1667, 0.1667, 0.2417], ["N", 0.3333, 0.5, 0.2417], ["N", 0.5, 0.8333, 0.2417], ["N", 0.5, 0.3333, 0.2417], ["N", 0.6667, 0.6667, 0.2417], ["N", 0.8333, 1.0, 0.2417], ["N", 0.6667, 0.1667, 0.2417], ["N", 0.8333, 0.5, 0.2417], ["N", 0.0, 0.8333, 0.2417], ["N", 1.0, 0.3333, 0.2417], ["H", 0.3333, 1.0, 0.264], ["H", 0.1667, 0.1667, 0.264], ["H", 0.3333, 0.5, 0.264], ["H", 0.5, 0.8333, 0.264], ["H", 0.6667, 0.6667, 0.264], ["H", 0.6667, 0.1667, 0.264], ["H", 0.8333, 0.5, 0.264], ["H", 0.0, 0.8333, 0.264], ["H", 1.0, 0.3333, 0.264], ["O", 0.9814, 0.5655, 0.749], ["Be", 0.6414, 0.4013, 0.7667], ["O", 0.0028, 0.9554, 0.7361], ["Be", 0.0544, 0.4778, 0.7655], ["Be", 0.2245, 0.5898, 0.8456], ["B", 0.707, 0.9859, 0.9447], ["O", 0.3554, 0.7459, 0.6521], ["Be", 0.0611, 0.4065, 0.9358], ["B", 0.9697, 0.8249, 0.7432], ["Be", 0.9078, 0.0573, 0.6681], ["O", 0.4329, 0.158, 0.8105], ["O", 0.0549, 0.9875, 0.9647], ["N", 0.5759, 0.573, 0.9552], ["O", 0.5844, 0.6849, 0.8059], ["Be", 0.4651, 0.304, 0.666], ["B", 0.0676, 0.6028, 0.946], ["Be", 0.86, 0.368, 0.6993], ["O", 0.6436, 0.7134, 0.8619], ["O", 0.9891, 0.6784, 0.8525], ["O", 0.944, 0.3427, 0.7791], ["Be", 0.6279, 0.8428, 0.8561], ["B", 0.1362, 0.1457, 0.8072], ["Be", 0.7739, 0.2899, 0.8566], ["Be", 0.622, 0.5717, 0.6706], ["B", 0.8894, 0.7849, 0.9018], ["Be", 0.6477, 0.4605, 0.8129], ["B", 0.53, 0.8477, 0.7337], ["Be", 0.8283, 0.315, 0.8007], ["B", 0.4222, 0.9681, 0.758], ["O", 0.2694, 0.5817, 0.8783], ["Be", 0.622, 0.6502, 0.8929], ["B", 0.366, 0.1494, 0.7505], ["O", 0.1612, 0.7891, 0.6546], ["Be", 0.1908, 0.9521, 0.7793], ["O", 0.5941, 0.4871, 0.7824], ["B", 0.2469, 0.4537, 0.8674], ["O", 0.1854, 0.4735, 0.751], ["B", 0.4037, 0.2575, 0.9417], ["N", 0.6699, 0.8584, 0.9592], ["O", 0.044, 0.1985, 0.8072], ["O", 0.2984, 0.1486, 0.9614], ["O", 0.805, 0.4396, 0.855], ["N", 0.1746, 0.9582, 0.9243], ["Be", 0.3181, 0.4128, 0.672], ["N", 0.4712, 0.4651, 0.6571], ["O", 0.6348, 0.6439, 0.7009], ["Be", 0.1681, 0.1679, 0.6564], ["O", 0.6539, 0.9706, 0.9156], ["Be", 0.5986, 0.0289, 0.8899], ["Be", 0.6199, 0.1679, 0.6698], ["O", 0.4062, 0.9989, 0.8469], ["B", 0.0842, 0.809, 0.9275], ["Be", 0.3442, 0.7511, 0.7128], ["O", 0.5925, 0.2777, 0.6537], ["N", 0.6355, 0.8826, 0.7556], ["Be", 0.4564, 0.4055, 0.8675], ["O", 0.1055, 0.1662, 0.9121], ["Be", 0.5569, 0.1858, 0.7871], ["N", 0.5487, 0.0418, 0.7746], ["Be", 0.5631, 0.7332, 0.7756], ["Be", 0.1951, 0.2881, 0.9344], ["Be", 0.3571, 0.8389, 0.8573], ["O", 0.2665, 0.3769, 0.7047], ["Be", 0.9484, 0.1996, 0.7781], ["B", 0.1753, 0.0288, 0.9507], ["N", 0.0039, 0.3573, 0.7002], ["O", 0.0575, 0.4835, 0.6516], ["Be", 0.4055, 0.2582, 0.8325], ["Be", 0.5726, 0.3242, 0.7228], ["O", 0.4619, 0.2991, 0.7011], ["O", 0.5143, 0.8664, 0.8715], ["O", 0.2481, 0.9137, 0.8075], ["B", 0.6535, 1.0, 0.7731], ["O", 0.2462, 0.223, 0.8252], ["N", 0.4453, 0.9666, 0.9588], ["Be", 0.4934, 0.1274, 0.8706], ["O", 0.3032, 0.7296, 0.8308], ["O", 0.32, 0.4478, 0.7912], ["N", 0.5077, 0.81, 0.7035], ["O", 0.8519, 0.2503, 0.8315], ["O", 0.6558, 0.1672, 0.8717], ["Be", 0.704, 0.6112, 0.7253], ["B", 0.2388, 0.7383, 0.6658], ["O", 0.548, 0.016, 0.6567], ["Be", 0.7861, 0.0862, 0.8237], ["Be", 0.6749, 0.6764, 0.8316], ["O", 0.9857, 0.1668, 0.8681], ["O", 0.3692, 0.8004, 0.9194], ["B", 0.0323, 0.219, 0.8959], ["O", 0.398, 0.8473, 0.7421], ["B", 0.3134, 0.5168, 0.7662], ["Be", 0.4891, 0.5139, 0.801], ["N", 0.9043, 0.5304, 0.693], ["O", 0.5104, 0.6708, 0.9132], ["O", 0.8335, 0.6687, 0.9618], ["O", 0.1368, 0.3466, 0.9576], ["Be", 0.0101, 0.2755, 0.841], ["O", 0.6359, 0.8216, 0.6568], ["Be", 0.4795, 0.502, 0.9243], ["O", 0.2081, 0.6759, 0.694], ["O", 0.7653, 0.9706, 0.8447], ["Be", 0.8554, 0.1879, 0.6932], ["O", 0.6973, 0.3368, 0.7942], ["O", 0.8906, 0.1831, 0.6546], ["O", 0.1243, 0.0508, 0.7866], ["O", 0.8624, 0.0512, 0.6999], ["O", 0.3556, 0.3492, 0.9351], ["B", 0.0654, 0.7326, 0.8784], ["O", 0.8635, 0.7075, 0.7316], ["O", 0.0164, 0.3205, 0.9073], ["N", 0.2125, 0.7872, 0.8809], ["N", 0.5195, 0.2551, 0.9324], ["O", 0.3105, 0.1784, 0.6537], ["B", 0.3635, 0.0221, 0.8213], ["N", 0.7798, 0.6176, 0.6559], ["O", 0.7863, 0.1196, 0.9571], ["O", 0.7304, 0.2231, 0.6952], ["O", 0.4331, 0.6255, 0.7568], ["Be", 0.5396, 0.3288, 0.8998], ["O", 0.1041, 0.742, 0.9528], ["Be", 0.5481, 0.7091, 0.9472], ["Be", 0.2171, 0.3573, 0.8167], ["Be", 0.221, 0.7612, 0.81], ["O", 0.7698, 0.6014, 0.828], ["O", 0.9818, 0.4856, 0.9618], ["O", 0.7778, 0.0775, 0.7894], ["B", 0.0512, 0.6762, 0.7671], ["Be", 0.6089, 0.7594, 0.6894], ["O", 0.2761, 0.2003, 0.7433], ["Be", 0.238, 0.6695, 0.9006], ["B", 0.8483, 0.5772, 0.6732], ["Be", 0.036, 0.338, 0.6643], ["Be", 0.1368, 0.3778, 0.7209], ["O", 0.0109, 0.1677, 0.7495], ["N", 0.3177, 0.0089, 0.7548], ["Be", 0.0565, 0.5267, 0.6858], ["Be", 0.5114, 0.8104, 0.9041], ["N", 0.9312, 0.9126, 0.888], ["O", 0.7021, 0.464, 0.7329], ["O", 0.454, 0.0382, 0.9011], ["Be", 0.8728, 0.5641, 0.727], ["Be", 0.1121, 0.1057, 0.7543], ["Be", 0.9241, 0.0422, 0.7288], ["Be", 0.5193, 0.8661, 0.6679], ["O", 0.7557, 0.7033, 0.9162], ["Be", 0.0763, 0.0143, 0.904], ["O", 0.5008, 0.4262, 0.8313], ["Be", 0.3373, 0.3001, 0.7166], ["Be", 0.4867, 0.0931, 0.9335], ["O", 0.1306, 0.571, 0.9247], ["O", 0.512, 0.2474, 0.7529], ["O", 0.0511, 0.803, 0.7646], ["O", 0.0215, 0.035, 0.6542], ["Be", 0.8854, 0.0001, 0.8674], ["B", 0.7232, 0.6477, 0.9457], ["Be", 0.3077, 0.9067, 0.9046], ["N", 0.1601, 0.4231, 0.8409], ["N", 0.986, 0.7276, 0.905], ["B", 0.8545, 0.5723, 0.8465], ["O", 0.4582, 0.251, 0.8693], ["O", 0.1717, 0.318, 0.6536], ["O", 0.1257, 0.6531, 0.7872], ["B", 0.4007, 0.829, 0.949], ["O", 0.3144, 0.3902, 0.8765], ["O", 0.3853, 0.7079, 0.9628], ["O", 0.5579, 0.4789, 0.8957]]}, "definitions": "The barrier for holes is the channel's valence edge less the insulator's, and that for electrons is the insulator's conduction edge less the channel's. By our own rule, the glass's valence edge passes over one filled level for every 20 anions, which in oxides usually puts it 0.2 to 0.7 eV under the highest, and with nitrogen can put it further. Its conduction edge passes over up to as many empty levels that are spread over fewer than ten atoms.", "run_times": ["r²SCAN and HSE06 on the channel's crystal (4 atoms): 11 s on 16 vCPUs (Intel Xeon).", "melt, quench and vibrations of the glass with PET-MAD, 6 runs (151 atoms): 2,880 to 4,145 s each on 4 vCPUs (AMD EPYC).", "r²SCAN relaxation of the glass in the DFT code, 6 runs (151 atoms): 141 to 444 s each on 16 vCPUs (Intel Xeon).", "levels of the glass in the DFT code, once with HSE06 and twice with dielectric-dependent PBE0, 6 runs (151 atoms): 191 to 449 s each on 16 vCPUs (Intel Xeon).", "melt and quench of the insulator on the channel with PET-MAD, 10 runs (334 atoms): 776 to 3,225 s each on 16 vCPUs (AMD EPYC, Intel Xeon).", "r²SCAN relaxation of the stack in the DFT code, 10 runs (424 atoms): 281 to 1,135 s each on 16 vCPUs (Intel Xeon)."]}